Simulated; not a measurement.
{"property": "adsorption energy", "adsorbate": "F2", "adsorbate_name": "fluorine", "adsorbate_formula": "F2", "surface": "bare TiN(100)", "series": ["Adsorption of the halogens on bare TiN(100), changing the halogen", "Adsorption of fluorinating gases on bare TiN(100), changing the gas", "Adsorption of F2 on the metals, nitrides and oxides that meet in selective deposition, changing the surface"], "definition": "The energy of the slab with one adsorbate, less those of the relaxed clean slab and the free adsorbate, so that a negative one means binding. It has no zero-point, thermal or spin–orbit term.", "method": "Plane-wave PAW DFT, with a dipole correction and Gaussian smearing of 0.2 eV, extrapolated to none. r²SCAN+rVV10 relaxed the slabs at a cutoff of 570 eV with a shifted 2×2 mesh, and their energies are single points with a Γ-centred 3×3 mesh. rev-vdW-DF2, vdW-DF2 and RPBE each relaxed the lowest structure and its references again, with no search of its own (so a looser form may be lower in it) and with the slab scaled to its own lattice, at 510 eV (570 for vdW-DF2). The free adsorbate is in a box, at Γ with 0.01 eV of smearing. The DFT code's cutoffs are the middle of a smooth edge, and its single points have its search for lower electronic states. The slab's runs have no spin.", "slab": "The slab was cut from the bulk crystal, with 4 atomic layers. The lowest 2 are held at the bulk's places. Its cell has 52 Ti and 52 N, and one adsorbate on one side, which is 0.86 per nm².", "search": "The learned potential PET-MAD with D3 and another learned potential proposed poses from 208 starts and 24 further moves. DFT took a few steps in 6 trials, and went on to relax 2. The search was for the whole molecule, and didn't look for its reactions, whose products may lie much lower. Starts were put in contact, so a barrier may lie between the gas and a structure here.", "known_errors": "Against 5 measured energies of small molecules on RuO₂, IrO₂ and TiN, r²SCAN+rVV10 failed our check. It missed them by 0.47 eV on average (41% of their mean), mostly binding too strongly. The other methods' errors in the energies were 31% in rev-vdW-DF2, 17% in vdW-DF2 and 36% in RPBE. None of those adsorbates split or took the slab's atoms. Against the RPA on its own structures, on Cu, Ru, Mo and TiN, r²SCAN+rVV10 bound molecules more strongly by 0.42 eV on average (44%, in 38 cases), and atoms and radicals by 0.45 eV (12%, in 17). rev-vdW-DF2 did so by 21% and 13%. In 70 random cases, two searches that were at least as thorough as this one differed by over 0.05 eV in five (by up to 1.2 eV, or about 50%), and in a sixth only one of them found a minimum with the molecule whole. So a lower structure is missed in a few per cent or more. In 25 cases, 1.3 to 2 times the area moved the energy by 0.02 eV on average (1%), and 0.19 at most. On ten metallic faces two more held layers moved CO's and O's energies by 0.06 eV on average (2%), and by 0.13 at most. ", "outcome": "No start stayed whole when DFT relaxed it, even one that began with no bond to the surface, so there is no value for the whole adsorbate. The rest is for the lowest product of those starts or of the same at other sites, which needn't be the lowest that there is.", "energy_of_that_product_eV": {"r²SCAN+rVV10": -9.23, "rev-vdW-DF2": -8.55, "vdW-DF2": -9.0, "RPBE": -8.14}, "agreement": "The 4 functionals agree on the sign. They span 1.09 eV, or 12% of r²SCAN+rVV10's value.", "in_r²SCAN+rVV10": {"geometry": {"about": "A bond here is a distance within 0.4 Å of the sum of two covalent radii, or 0.3 Å with H.", "binding": "It is split into 2 × F (bonded to the surface's Ti). Within the adsorbate 1 F–F bond opened.", "bonds_to_the_surface": {"adsorbate F to surface Ti (which had 5 N among its neighbours)": {"ang": [1.8, 1.8], "bond_index_ICOBI": [0.81, 0.81]}}, "height_of_its_lowest_F_over_the_outermost_N_and_Ti_ang": 2.02, "largest_move_in_the_slab_but_for_H_ang": {"Ti": 0.31}, "shortest_distance_to_its_periodic_images_ang": 8.34}, "rVV10's_term_within_the_whole_eV": -0.09, "bader_charges_e": {"net_on_the_adsorbate's_atoms": -1.35, "at_its_closest_bonds_before_and_after": {"adsorbate F": [0.0, -0.68], "surface Ti (which had 5 N among its neighbours)": [1.84, 2.07]}}, "dipole_of_the_free_adsorbate_debye": 0.0, "work_function_clean_and_covered_eV": [2.78, 3.82], "d_band_centre_of_the_clean_site_from_the_fermi_level_eV": {"Ti": 0.83}, "structure": {"about": "In Å, from the slab's nearest atom, with z along the outward normal.", "cell_ang": [[10.77, 0.0, 0.0], [0.0, 10.77, 0.0], [0.0, 0.0, 23.0]], "adsorbate": ["F -0.04 -0.07 1.80", "F 1.70 2.55 1.80"], "nearest_atoms_of_the_slab": ["Ti 0.00 0.00 0.00", "Ti 1.65 2.48 0.00", "N 0.42 -2.09 -0.21", "N 1.24 4.57 -0.21", "N -2.09 -0.42 -0.20", "N 3.74 2.90 -0.20", "N 2.08 0.41 -0.21", "N -0.42 2.07 -0.21", "Ti 3.31 4.97 -0.31", "Ti -1.66 -2.48 -0.31", "Ti 2.48 -1.66 -0.31", "Ti -0.83 4.15 -0.31", "Ti 4.15 0.83 -0.31", "Ti -2.49 1.65 -0.31"]}}, "as_the_other_functionals_relaxed_it": {"rev-vdW-DF2": {"lattice_longer_by_percent": 0.1, "bond_from_its_F_to_Ti_ang": 1.81}, "vdW-DF2": {"lattice_longer_by_percent": 2.5, "bond_from_its_F_to_Ti_ang": 1.84}, "RPBE": {"lattice_longer_by_percent": 1.2, "bond_from_its_F_to_Ti_ang": 1.83}}, "orbital_levels_from_the_vacuum_eV": {"about": "An empty level within 1.2 eV of the vacuum is left out.", "r²SCAN+rVV10": {"free_adsorbate": {"highest_filled": -9.88, "lowest_empty": -5.14}}}, "runs_below": "They are those on the slab with its adsorbate, and any that ran out of memory. The references' had like inputs, and are left out with their warnings. The first steps were stopped after six on purpose, which the DFT code can call a failure.", "run_times": ["relaxations with a learned potential, and not DFT (106 atoms): 23 s on one shared H100.", "search for poses with the learned potential PET-MAD-S 1.6.0 and D3 (106 atoms): 751 s on 16 vCPUs (AMD EPYC).", "r²SCAN+rVV10 first steps from several poses in the DFT code, 2 runs (106 atoms): 419 to 580 s each on 8 vCPUs (AMD EPYC).", "r²SCAN+rVV10 relaxation, 2 runs (106 atoms): 149 to 796 s each on 8 vCPUs (AMD EPYC, Intel Xeon).", "run in the DFT code that needed more memory: 359 s on 8 vCPUs (AMD EPYC).", "r²SCAN+rVV10 single point (106 atoms): 274 s on 16 vCPUs (AMD EPYC).", "rev-vdW-DF2 relaxation (106 atoms): 148 s on 8 vCPUs (Intel Xeon).", "rev-vdW-DF2 single point (106 atoms): 117 s on 8 vCPUs (AMD EPYC).", "vdW-DF2 relaxation (106 atoms): 144 s on 8 vCPUs (AMD EPYC).", "vdW-DF2 single point (106 atoms): 126 s on 8 vCPUs (AMD EPYC).", "RPBE relaxation (106 atoms): 73 s on 8 vCPUs (AMD EPYC).", "RPBE single point (106 atoms): 91 s on 8 vCPUs (AMD EPYC)."]}